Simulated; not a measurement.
{"formula": "Ba3Bi2Te2S4", "space_group": "R-3m", "property": "refractive index and optical absorption", "method": {"name": "r²SCAN+rVV10 by independent particles, moved to HSE06's gap, without excitons, local fields, phonons or spin–orbit coupling", "program": "dft", "known_error": "In our test on PbTe, whose gap spin–orbit coupling nearly closes, this method falsely made it a solar cell of 28% efficiency."}, "notes": ["Local fields would lower the index and the absorption most for light polarised perpendicular to its layers. In our tests on four layered semiconductors, that index less the one within the layers was 0.2 to 0.6 too high, so a large birefringence may be half the real one, and a small one many times too small or of the wrong sign. If p, d or f levels of Bi and Te form a band edge, spin–orbit coupling mixes them, which can brighten a weak or forbidden transition, though not one that parity forbids, and can shrink the spread between polarisations.", "The onsets share the error of HSE06's gap. In our tests on 56 compounds of Tl, Pb or Bi, HSE06 without spin–orbit coupling missed the measured gap by 0.5 eV on average, and was usually too wide.", "The remaining notes are on the crystal's structure and ground state.", "The ground state's two gaps alone don't show whether spin–orbit coupling has inverted the bands.", "Without spin–orbit coupling, the gap in r²SCAN+rVV10 of a compound of Pb, Bi or Po can be far wider than the real one, as it is in PbTe and Bi₂Te₃.", "With spin–orbit coupling a gap in r²SCAN+rVV10 is usually too narrow, unless the bands are inverted, so it needn't be nearer the real one than the gap without."], "caution": "Some of these results are doubtful; see the notes after them.", "values": {"refractive_index_at_long_wavelengths": 3.02, "electronic_permittivity": 9.14, "refractive_index_at_589_nm": 4.01, "refractive_index_at_589_nm_by_polarisation": {"across c": 4.29, "along c": 3.39}, "birefringence_at_long_wavelengths": 0.202, "birefringence_at_589_nm": 0.899, "abbe_number": null, "onset_of_direct_absorption_at_1_per_μm_eV": 1.56, "onset_above_band_gap_eV": 0.38, "onset_of_direct_absorption_at_10_per_μm_eV": 2.13, "direct_absorption_at_589_nm_per_μm": 7.0, "efficiency_of_an_ideal_solar_cell_0.5_μm_thick_by_direct_absorption_percent": 23.5}, "structure": {"cell": {"a": 4.408, "c": 63.337}, "sites": [["Ba", "3a", 0, 0, 0], ["Ba", "6c", 0, 0, 0.2737], ["Bi", "6c", 0, 0, 0.4491], ["Te", "6c", 0, 0, 0.1907], ["S", "6c", 0, 0, 0.0885], ["S", "6c", 0, 0, 0.3631]], "relaxed_in": "r²SCAN+rVV10", "starting_structure": "a calculated one, made by putting other elements into a structure from the Materials Project or the Crystallography Open Database and relaxing it with the learned potential PET-OMat"}, "ground_state": {"method": "r²SCAN+rVV10", "program": "dft", "energy_above_hull_meV_per_atom": 29, "magnetic_order": "none"}, "notes_on_the_results": {"notes": ["Spin–orbit coupling takes much of HSE06's gap, so this spectrum, which lacks it, may be far from the real one.", "Every transition is moved up by 0.25 eV, which makes the least direct gap 1.18 eV, as in HSE06. That is also its band gap.", "The transition across r²SCAN+rVV10's least direct gap, at Γ, is weak: its Kane energy 2|p|²/m is 0.28 eV, as a mean over polarisations (0.00 across c and 0.84 along c). The first transition at that point whose mean Kane energy is 1 eV or more lies 0.91 eV higher.", "Direct absorption that is under 1 per μm, but can still matter in a thick piece, begins at the least direct gap of 1.18 eV.", "Some polarisation reaches 1 per μm at 1.25 eV, and at 1.58 eV all of them do, a spread of 0.33 eV. By axis, it is first reached at 1.58 eV across c and 1.25 eV along c.", "Up to 8 eV, the mean ε₂, smoothed, has peaks of 17 at 3.9 eV and 4.9 at 7.1 eV.", "Light of 589 nm lies above the direct gap, so the index there is the real part of a complex one, which we haven't tested and which can change fast with the wavelength. The mean index rises by 0.3615 from 656 to 486 nm, for an Abbe number of 8.3, which doesn't count, since the crystal absorbs at or near those wavelengths.", "Sunlight (AM1.5G) offers 41.0 mA/cm² above the band gap of 1.18 eV, of which a film 500 nm thick on a mirror, with no reflection at its front, absorbs 29.1. With only the radiative loss of a perfect absorber with that gap, a film's efficiency would be 23.5%.", "Spin–orbit coupling, which is left out, narrows the least direct gap by 0.87 eV, and may move the onsets by as much. The absorption at 589 nm could then be much stronger. A solar cell's efficiency could be far from this one.", "Spin–orbit coupling may invert these bands, which would make this spectrum's edge false."]}, "run_times": {"this_property": ["HSE06 single point with band energies (11 atoms, 49 k-points, bands at 1 k-point): 24 s on 16 vCPUs (AMD EPYC).", "r²SCAN+rVV10 single point with independent-particle optics, 2 runs (11 atoms, 121 k-points): 40 s (1 k-point for the optics, 34 empty bands) and 9.0 min (77 empty bands) on 4 vCPUs (AMD EPYC).", "Together these used 45 vCPU-minutes."]}}